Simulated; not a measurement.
{"formula": "SrMgAu2In", "space_group": "I-4m2", "property": "Mössbauer parameters", "of": {"nucleus": "197Au"}, "method": {"name": "r²SCAN", "program": "dft", "known_error": "Those of linear gold(I) were 11 to 38% too small, and those of square-planar gold(III) up to 1.9 mm/s off, most of all where the measured one is near zero."}, "notes": ["Spin–orbit coupling is left out, which can move the gradients at and beside Au and In. In our tests it moved some heavy elements' by next to nothing, and Bi's in Bi₂Se₃ by over half.", "Where the asymmetry is near 1, the signs and Vzz's axis say little.", "The line was fitted to shifts from −1.47 to +2.45 mm/s, so one outside that range may be further off."], "structure": {"cell": {"a": 4.411, "c": 12.412}, "sites": [["Sr", "2a", 0, 0, 0], ["Mg", "2c", 0, 0.5, 0.25], ["Au", "4e", 0, 0, 0.3884], ["In", "2d", 0, 0.5, 0.75]], "relaxed_in": "r²SCAN", "starting_structure": "a calculated one from the Alexandria database"}, "values": {"sites": {"Au": {"isomer_shift_mm_per_s": null, "quadrupole_splitting_mm_per_s": 2.1, "Vzz_1e21_V_per_m2": 17.7, "asymmetry": 0.89, "Vzz_axis": "at right angles to c"}}}, "ground_state": {"method": "r²SCAN", "program": "dft", "energy_above_hull_meV_per_atom": 25, "magnetic_order": "none"}, "notes_on_the_results": {"notes": ["The parameters are for atoms at rest. Velocities are for the γ ray of 77.3 keV. The splitting has the sign of eQVzz, for the ground level's tabulated quadrupole moment Q of +547 mb (Stone, IAEA, INDC(NDS)-0833, 2021).", "At Au the isomer shift comes out as +4.99 mm/s.", "By Löwdin's projections in the DFT code, Au's d orbitals hold 9.70 electrons, and dxy + dx²−y² − (dxz + dyz)/2 − dz² is −0.03, with z along the axis of Vzz. These counts move charge from anions to cations, so they compare only between sites with like neighbours, and to about 0.03 electron. A positive imbalance makes Vzz more positive, but uneven p orbitals, which aren't counted, often outweigh it.", "The isomer shift is against a source in Pt, from the density at the nucleus by a straight line that is fitted to the measured shifts of 12 sites. It misses those by nearly a fifth of their range, so the shift isn't given as a value."]}, "run_times": {"this_property": ["r²SCAN single point with electric field gradients (5 atoms, 4,000 k-points): 34 s on 4 vCPUs (AMD EPYC).", "r²SCAN single point with electric field gradients on a coarser k-mesh as a check (5 atoms, 1,600 k-points): 40 s on 4 vCPUs (Intel Xeon).", "r²SCAN single point (5 atoms, 800 k-points): 20 s on 4 vCPUs (AMD EPYC).", "Together these used 6.3 vCPU-minutes."]}}